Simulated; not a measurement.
{"formula": "Ba6Ag5", "space_group": "Immm", "property": "orbital make-up of the electronic states", "method": {"name": "r²SCAN, with Löwdin's projections of the states", "program": "our DFT code", "known_error": "In our tests on 61 crystals, our DFT code and VASP agreed within 0.05 eV on a centre and 1 point on a share nine times in ten, but another choice of orbitals often changes a share by 10 to 60% of itself, and typically moves a centre by 0.1 eV, or by 0.3 for an early metal's d and 0.7 for a metal's p."}, "notes": ["Our DFT code projects the states on free atoms' orbitals, made orthogonal by Löwdin's method, and our own script averages over energy, so counts and shares are approximate.", "A shell's centre is the mean energy of the middle 80% of its filled states, over all its element's atoms, and its marks are the means around their 10% and 90% points. Its count includes its share of the bonds, so a formally empty shell has one too.", "Energies are from the Fermi level, and states are counted down to −12 eV, or −17 for Ba 5p. A shell may have gaps between its marks, so its centre is a mean and needn't be a level. Weight in a distant band can pull a mark far out, and the centre too.", "Densities of states are of both spins, and are converged to about 5%, except beside narrow peaks and in dips. Those at the Fermi level are averaged over about 0.1 eV, so beside a steep edge they take in its tail.", "The rest of the states lies in shells that aren't named, such as most elements' outer s, or in no orbital, as between the atoms. Most metals' empty p shells aren't projected on, so their neighbours' counts and shares take in part of that weight.", "The empty d shell of Ba is projected on for the shares, and not for the counts.", "The d shell of Ba is wide enough to take in part of the neighbours' states, so its weight at the Fermi level can be too high.", "These states are calculated without spin–orbit coupling, which would split Ba 5p."], "structure": {"cell": {"a": 5.767, "b": 8.167, "c": 17.284}, "sites": [["Ba", "4g", 0, 0.2446, 0], ["Ba", "8l", 0, 0.2525, 0.3312], ["Ag", "2b", 0, 0.5, 0.5], ["Ag", "4i", 0, 0, 0.1667], ["Ag", "4j", 0.5, 0, 0.3343]], "relaxed_in": "r²SCAN", "starting_structure": "a calculated one from the Alexandria database"}, "values": {"filled_shells": {"Ba 5p": {"electrons_per_atom": 6.0, "centre_eV": -14.51, "lower_mark_eV": -14.8, "upper_mark_eV": -14.2}, "Ag 4d": {"electrons_per_atom": 9.9, "centre_eV": -4.91, "lower_mark_eV": -5.0, "upper_mark_eV": -4.7}}, "states_at_the_fermi_level_per_eV_per_atom": 0.94, "mean_states_per_eV_per_atom_in_ranges_from_the_fermi_level": {"−1.5 to 0 eV": 0.43, "−0.3 to 0 eV": 0.8, "0 to 0.3 eV": 1.05, "0 to 1.5 eV": 1.07}, "shares_at_the_fermi_level_percent": {"Ba 5d": 68, "Ag 4d": 2, "the rest": 30}, "states_at_the_fermi_level_per_eV_per_atom_of_its_element": {"Ba 5d": 1.17, "Ag 4d": 0.034}}, "ground_state": {"method": "r²SCAN", "program": "our DFT code", "energy_above_hull_meV_per_atom": 38, "magnetic_order": "none"}, "notes_on_the_results": {"notes": ["Within 1.5 eV of the Fermi level the density of states, per eV and atom and averaged over about 0.1 eV, is highest (1.45) at +1.00 eV. Within 1.5 eV of the Fermi level it is lowest (0.019) at the lower end of that range."]}, "run_times": {"this_property": ["Our DFT code, r²SCAN single point with density of states, 2 runs (11 atoms, 7×7×7 k-mesh, 12×12×12 k-mesh for the density of states): 67 to 77 s each on 16 vCPUs (AMD EPYC).", "Of these, the runs added for the analysis of the shells (methods run: r²SCAN) used 21 vCPU-minutes.", "Of these, the runs added for the analysis of the Fermi level (methods run: r²SCAN) used 18 vCPU-minutes.", "A calculation may also rest on runs that weren't added for it."]}}